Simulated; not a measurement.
{"formula": "Rh6AuZn5", "space_group": "Immm", "property": "Mössbauer parameters", "of": {"nucleus": "197Au"}, "method": {"name": "r²SCAN", "program": "dft", "known_error": "Those of linear gold(I) were 11 to 38% too small, and those of square-planar gold(III) up to 1.9 mm/s off, most of all where the measured one is near zero."}, "notes": ["Spin–orbit coupling is left out, which can move the gradients at and beside Au. In our tests it moved some heavy elements' by next to nothing, and Bi's in Bi₂Se₃ by over half.", "The line was fitted to shifts from −1.47 to +2.45 mm/s, so one outside that range may be further off."], "values": {"sites": {"Au": {"isomer_shift_mm_per_s": null, "quadrupole_splitting_mm_per_s": -0.53, "Vzz_1e21_V_per_m2": -5.0, "asymmetry": 0.17, "Vzz_axis": "along b"}}}, "structure": {"cell": {"a": 4.255, "b": 6.091, "c": 12.735}, "sites": [["Rh", "4g", 0, 0.2676, 0], ["Rh", "8l", 0, 0.2413, 0.3301], ["Au", "2b", 0, 0.5, 0.5], ["Zn", "2c", 0.5, 0.5, 0], ["Zn", "4i", 0, 0, 0.1616], ["Zn", "4j", 0.5, 0, 0.3299]], "relaxed_in": "r²SCAN", "starting_structure": "a calculated one from the Alexandria database"}, "ground_state": {"method": "r²SCAN", "program": "dft", "energy_above_hull_meV_per_atom": 68, "magnetic_order": "none"}, "notes_on_the_results": {"notes": ["The parameters are for atoms at rest. Velocities are for the γ ray of 77.3 keV. The splitting has the sign of eQVzz, for the ground level's tabulated quadrupole moment Q of +547 mb (Stone, IAEA, INDC(NDS)-0833, 2021).", "At Au the isomer shift comes out as +2.73 mm/s.", "By Löwdin's projections in the DFT code, Au's d orbitals hold 9.57 electrons, and dxy + dx²−y² − (dxz + dyz)/2 − dz² is −0.05, with z along the axis of Vzz. These counts move charge from anions to cations, so they compare only between sites with like neighbours, and to about 0.03 electron. A positive imbalance makes Vzz more positive, but uneven p orbitals, which aren't counted, often outweigh it.", "The isomer shift is against a source in Pt, from the density at the nucleus by a straight line that is fitted to the measured shifts of 12 sites. It misses those by nearly a fifth of their range, so the shift isn't given as a value."]}, "run_times": {"this_property": ["r²SCAN single point with electric field gradients (12 atoms, 1,125 k-points): 54 s on 4 vCPUs (Intel Xeon).", "r²SCAN single point with electric field gradients on a coarser k-mesh as a check (12 atoms, 540 k-points): 63 s on 4 vCPUs (Intel Xeon).", "r²SCAN single point (12 atoms, 540 k-points): 71 s on 4 vCPUs (Intel Xeon).", "Together these used 13 vCPU-minutes."]}}